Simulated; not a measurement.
{"formula": "ZrCoSn", "space_group": "P-62m", "property": "phonon spectrum", "method": {"name": "harmonic phonons by finite displacements in r²SCAN", "program": "The DFT code for the forces and phonopy 4.13 for the interpolation, with our own scripts for the force constants and sums", "known_error": "In our tests on crystals that r²SCAN makes magnetic metals, the highest optical frequency at Γ, without any longitudinal shift, was typically 4% from the measured one and at worst 19% (12 crystals), but it gave a stable ferromagnet (hcp Co) a large imaginary mode in two programs."}, "notes": ["The force constants are from frozen waves at 6 distinct wavevectors, on a superlattice that is at least 14 Å across.", "The electrons are smeared by 0.15 eV, which weakens any anomaly that comes from the Fermi surface.", "The sums over the modes are given whether or not the crystal survives to each temperature, and leave out anharmonicity, thermal expansion, the electrons' part and the spins' part.", "The k-points can move a metal's low modes far: in our tests a denser mesh raised one by half in one metal, and made a large imaginary one real in another.", "The spectrum is that of this magnetic state, and weak moments that the real metal lacks could hide an instability.", "An instability that the Fermi surface causes between the calculated wavevectors could be missed, as could a weak one to a uniform strain.", "The Debye temperature is that of a Debye spectrum with the same mean frequency, and can lie far from the usual one, which rests on the sound waves.", "The dispersion's lines are in the reciprocal axes of the conventional cell, and run from Γ up to the wave that doubles the primitive cell. A point with * is interpolated, which is least sure for the lowest branches, and can make a real mode imaginary.", "The values leave out spin–orbit coupling.", "The remaining notes are on the crystal's structure and ground state.", "r²SCAN puts the magnetic metals Cr, Fe and Co too low in energy beside many of their compounds, so one that has been made can seem unstable, most of all where that element is among its competing phases.", "r²SCAN can give a metal moments that are too large, or that the real one lacks, and can choose the wrong order."], "values": {"has_imaginary_modes": false, "highest_frequency_cm-1": 280, "optical_frequencies_at_gamma_cm-1": [107, 122, 126, 130, 132, 132, 140, 140, 152, 152, 154, 154, 180, 195, 195, 200, 200, 209, 209, 221, 221, 231, 231, 259], "frequencies_at_zone_boundary_cm-1": {"A": [60, 96, 96, 111, 112, 112, 132, 138, 138, 143, 143, 149, 156, 161, 182, 185, 185, 192, 192, 201, 212, 212, 226, 226, 231, 231, 280], "L": [74, 87, 101, 106, 108, 112, 115, 129, 130, 135, 140, 149, 155, 164, 173, 185, 191, 202, 203, 210, 213, 215, 216, 223, 225, 231, 276], "M": [75, 79, 82, 93, 98, 120, 121, 128, 132, 134, 146, 147, 156, 166, 171, 173, 173, 181, 182, 204, 210, 222, 224, 228, 235, 236, 259]}, "dispersion_cm-1": {"(ζ, 0, 0)": {"ζ = 0": [0, 0, 0, 107, 122, 126, 130, 132, 132, 140, 140, 152, 152, 154, 154, 180, 195, 195, 200, 200, 209, 209, 221, 221, 231, 231, 259], "ζ = 1/4*": [41, 46, 69, 102, 106, 119, 127, 131, 134, 135, 146, 153, 155, 156, 161, 180, 183, 188, 192, 203, 208, 218, 223, 223, 233, 236, 259], "ζ = 1/2": [75, 79, 82, 93, 98, 120, 121, 128, 132, 134, 146, 147, 156, 166, 171, 173, 173, 181, 182, 204, 210, 222, 224, 228, 235, 236, 259]}, "(ζ, ζ, 0)": {"ζ = 0": [0, 0, 0, 107, 122, 126, 130, 132, 132, 140, 140, 152, 152, 154, 154, 180, 195, 195, 200, 200, 209, 209, 221, 221, 231, 231, 259], "ζ = 1/3*": [82, 82, 85, 92, 103, 103, 130, 130, 135, 135, 140, 158, 158, 158, 167, 170, 170, 189, 189, 189, 212, 224, 224, 232, 232, 237, 259], "ζ = 1/2": [75, 79, 82, 93, 98, 120, 121, 128, 132, 134, 146, 147, 156, 166, 171, 173, 173, 181, 182, 204, 210, 222, 224, 228, 235, 236, 259]}, "(0, 0, ζ)": {"ζ = 0": [0, 0, 0, 107, 122, 126, 130, 132, 132, 140, 140, 152, 152, 154, 154, 180, 195, 195, 200, 200, 209, 209, 221, 221, 231, 231, 259], "ζ = 1/4": [78, 78, 98, 104, 107, 107, 122, 122, 124, 129, 139, 156, 156, 182, 182, 183, 191, 199, 199, 202, 208, 208, 217, 217, 230, 230, 273], "ζ = 1/2": [60, 96, 96, 111, 112, 112, 132, 138, 138, 143, 143, 149, 156, 161, 182, 185, 185, 192, 192, 201, 212, 212, 226, 226, 231, 231, 280]}}, "density_of_states": {"bin_width_cm-1": 20, "percent_of_modes": [0, 0, 1, 4, 7, 12, 13, 11, 10, 13, 12, 14, 0, 3, 0]}, "mean_frequency_cm-1": 164, "mean_frequency_by_element_cm-1": {"Zr": 158, "Co": 183, "Sn": 150}, "debye_temperature_of_the_mean_frequency_K": 314, "widest_gap_cm-1": 22, "branch_groups": [{"branches": 26, "range_cm-1": [0, 237], "kinetic_energy_percent": {"Zr": 35, "Sn": 34, "Co": 32}}, {"branches": 1, "range_cm-1": [259, 280], "kinetic_energy_percent": {"Co": 78, "Sn": 19}}], "zero_point_energy_meV_per_atom": 30.5, "vibrational_free_energy_meV_per_atom": {"50 K": 30, "100 K": 27, "200 K": 9, "298 K": -21, "600 K": -153, "1000 K": -389}, "vibrational_entropy_J_per_K_mol_atoms": {"50 K": 2.6, "100 K": 10.4, "200 K": 23.9, "298 K": 33.0, "600 K": 49.9, "1000 K": 62.6}, "isochoric_heat_capacity_J_per_K_mol_atoms": {"50 K": 6.5, "100 K": 16.0, "200 K": 22.1, "298 K": 23.6, "600 K": 24.6, "1000 K": 24.8}, "isochoric_specific_heat_at_298_K_J_per_g_K": 0.263, "mean_on_site_force_constant_N_per_m": {"Zr": 144, "Co": 128, "Sn": 175}, "rms_displacement_along_one_axis_at_298_K_Å": {"Zr": 0.069, "Co": 0.079, "Sn": 0.066}, "rms_displacement_along_one_axis_at_0_K_Å": {"Zr": 0.036, "Co": 0.043, "Sn": 0.033}, "rms_displacement_by_axis_at_298_K_Å": {"Zr": {"c": 0.067, "perpendicular to c": 0.069}, "Co": {"c": 0.097, "perpendicular to c": 0.068}, "Sn": {"c": 0.069, "perpendicular to c": 0.065}}}, "structure": {"cell": {"a": 7.137, "c": 3.598}, "sites": [["Zr", "3f", 0.3945, 0, 0], ["Co", "1a", 0, 0, 0], ["Co", "2d", "1/3", "2/3", 0.5], ["Sn", "3g", 0.736, 0, 0.5]], "relaxed_in": "r²SCAN", "starting_structure": "a measured one from the Crystallography Open Database"}, "ground_state": {"method": "r²SCAN", "program": "dft", "energy_above_hull_meV_per_atom": 20, "magnetic_order": "antiferromagnetic"}, "notes_on_the_results": {"notes": ["The zone's boundary is listed only where a wave doubles the cell. The softest mode there has 97% of its kinetic energy on Co, and moves the atoms mostly along c. Co moves furthest.", "The forces are those of its calculated antiferromagnetic order at 0 K."]}, "run_times": {"this_property": ["r²SCAN single point, 40 runs (spin-polarised): from 30 s (9 atoms, 768 k-points) to 10 min (36 atoms, 192 k-points) on 16 vCPUs, summing to 2.7 h.", "phonopy, phonon spectrum and thermal properties from given force constants (9 atoms): 2 s on 4 vCPUs (AMD EPYC).", "phonopy, phonon density of states from given force constants (9 atoms): 2 s on 4 vCPUs (AMD EPYC).", "phonopy, phonon dispersion from given force constants (9 atoms): 2 s on 4 vCPUs (AMD EPYC).", "Together these used 43 vCPU-hours."]}}